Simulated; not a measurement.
{"formula": "CsBe2SbBr8", "space_group": "R-3", "property": "effective masses", "method": {"name": "r²SCAN+rVV10 without spin–orbit coupling or phonons, as the bare bands' conductivity masses, averaged over each edge's carriers at 300 K", "program": "The DFT code and BoltzTraP2 26.3.1"}, "notes": ["A carrier's mass is the harmonic mean over directions.", "The distance to the next band is the least at one k-point, among the states within 0.1 eV of the edge.", "Spin–orbit coupling on its heavy atoms can change the masses markedly.", "Coordinates of k are in the reciprocal axes of the conventional cell.", "The remaining notes are on the crystal's structure and ground state.", "The gap of a halide in r²SCAN+rVV10 is typically 25 to 35% too narrow, by our tests.", "With spin–orbit coupling a gap in r²SCAN+rVV10 is usually too narrow, so it needn't be nearer the real one than the gap without."], "caution": "Some of these results are doubtful; see the notes after them.", "values": {"electron_mass_mₑ": 3.3, "electron_masses_by_direction_mₑ": {"in the ab plane": 2.7, "along c": 5.9}, "electron_density_of_states_mass_mₑ": 5.9, "effective_density_of_conduction_states_at_300_K_per_cm3": 3.6e+20, "conduction_bottom_at": "zone-boundary point k = (0.5, 0, 0.5)", "distance_to_the_next_conduction_band_eV": 0.0, "hole_mass_mₑ": 3.0, "hole_masses_by_direction_mₑ": {"in the ab plane": 3.5, "along c": 2.4}, "hole_density_of_states_mass_mₑ": 9.3, "effective_density_of_valence_states_at_300_K_per_cm3": 7.1e+20, "valence_top_at": "near k = (0.06, 0.29, 0.7)", "distance_to_the_next_valence_band_eV": 0.04}, "structure": {"cell": {"a": 6.545, "c": 28.805}, "sites": [["Cs", "3a", 0, 0, 0], ["Be", "6c", 0, 0, 0.2502], ["Sb", "3b", 0, 0, 0.5], ["Br", "6c", 0, 0, 0.3229], ["Br", "18f", 0.0131, 0.3269, 0.776]], "relaxed_in": "r²SCAN+rVV10", "starting_structure": "a calculated one from the Alexandria database"}, "ground_state": {"method": "r²SCAN+rVV10", "program": "dft", "energy_above_hull_meV_per_atom": 40, "magnetic_order": "none"}, "notes_on_the_results": {"notes": ["The remaining notes are on the crystal's structure and ground state.", "The crystal's relaxation moved far from the starting structure."], "on_the_method": {"known_error": "We have no test on bands as narrow as its electrons' and holes', whose masses depend strongly on the functional, and whose real carriers often hop as small polarons."}}, "run_times": {"this_property": ["r²SCAN+rVV10 single point with band energies, 6 runs (12 atoms, 32 k-points): from 8 s (bands at 35 k-points) to 22 s (bands at 320 k-points) on 16 vCPUs (Intel Xeon), summing to 83 s.", "r²SCAN+rVV10 single point with band energies (12 atoms, 32 k-points, bands at 1 k-point): 9 s on 4 vCPUs (Intel Xeon).", "BoltzTraP2, band interpolation and Boltzmann transport (12 atoms, 6 bands, 559 irreducible k-points): 19 s on 4 vCPUs (Intel Xeon).", "Together these used 24 vCPU-minutes."]}}